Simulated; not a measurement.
{"formula": "Li2Sc2HfS6", "space_group": "C2/m", "property": "relaxed structure and formation energy", "method": {"name": "r²SCAN", "program": "dft", "known_error": "On compounds other than oxides and halides in our tests, it missed measured formation enthalpies by 0.06 eV per atom and volumes by 1.6% on average. Its competing phases and elements may have used any of our builds. Put on one zero, their energies agreed within 0.13 meV per atom in nine of ten, but about one magnetic run in fifty ended in another state."}, "notes": ["A learned potential took the relaxation's first steps, and DFT finished it. No distortion of lower symmetry was looked for, except any that an order of spins or orbitals brings, so the crystal may be unstable against one.", "The values with spin–orbit coupling rest on a further run, with no atom moved. All the others leave it out.", "The hull is built from a list of measured and predicted phases of these elements, in the same method. Most of those were relaxed by a learned potential and then loosely by DFT, which in a few left the potential's cell as it was.", "In our tests the cohesive energies of 22 transition metals missed by 0.4 eV per atom on average, and a compound carries its elements' errors in proportion.", "A label such as S1 counts that element's sites, in the structure's order.", "Our list of phases has no other structure of this formula, so none was compared.", "The gap in r²SCAN is typically 20 to 30% too narrow, by our tests."], "structure": {"cell": {"a": 6.391, "b": 11.019, "c": 6.48, "beta": 109.06}, "sites": [["Li", "4g", 0, 0.167, 0], ["Sc", "4h", 0, 0.3339, 0.5], ["Hf", "2c", 0, 0, 0.5], ["S", "4i", 0.248, 0, 0.2642], ["S", "8j", 0.2407, 0.166, 0.7356]], "relaxed_in": "r²SCAN", "before_relaxation": {"source": "a calculated one from the Alexandria database", "space_group": "C2/m", "cell": {"a": 6.395, "b": 11.017, "c": 6.507, "beta": 109.03}, "sites": [["Li", "4g", 0, 0.1672, 0], ["Sc", "4h", 0, 0.3338, 0.5], ["Hf", "2c", 0, 0, 0.5], ["S", "4i", 0.2476, 0, 0.2637], ["S", "8j", 0.2412, 0.1659, 0.7362]]}}, "values": {"formation_energy_eV_per_atom": -1.961, "energy_above_hull_meV_per_atom": 8, "cohesive_energy_eV_per_atom": 5.17, "band_gap_eV": 1.76, "gap_is_direct": false, "least_direct_gap_eV": 2.28, "density_g_per_cm3": 3.65, "volume_Å3_per_atom": 19.61, "magnetic_order": "none", "formation_energy_with_spin_orbit_eV_per_atom": -1.96, "band_gap_with_spin_orbit_eV": 1.72, "least_direct_gap_with_spin_orbit_eV": 2.28, "dimensions_of_bonding": 3, "is_polar": false, "nearest_neighbours_Å": {"Hf–S": 2.54, "Sc–S": 2.57, "Li–S": 2.65}, "neighbours": {"Li": "6 S (2 at 2.65, 2 at 2.66 and 2 at 2.69 Å) [LiS₆ octahedron, angles 86 to 94°]", "Sc": "6 S (2 at 2.57, 2 at 2.58 and 2 at 2.59 Å) [ScS₆ octahedron]", "Hf": "6 S (2 at 2.54 and 4 at 2.55 Å) [HfS₆ octahedron]", "S1": "1 Hf at 2.54 Å, 2 Sc at 2.58 Å and 2 Li at 2.66 Å", "S2": "1 Hf at 2.55 Å, 2 Sc at 2.57 and 2.59 Å and 2 Li at 2.65 and 2.69 Å"}, "shortest_distances_of_other_pairs_Å": {"Sc–Sc": 3.66, "Sc–Hf": 3.68, "Li–Li": 3.68, "Li–Sc": 3.73, "Li–Hf": 3.73}, "lowest_mixture_of_other_formulas": [{"formula": "LiScHfS4", "space_group": "Imma", "share_of_atoms": 0.636, "formation_energy_eV_per_atom": -1.938, "structure_is_from": "Alexandria"}, {"formula": "LiScS2", "space_group": "R-3m", "share_of_atoms": 0.364, "formation_energy_eV_per_atom": -2.023, "structure_is_from": "the Materials Project"}], "energy_above_that_mixture_meV_per_atom": 8}, "notes_on_the_results": {"notes": ["Through its 6 S, Li shares edges with 3 Li, 4 Sc and 2 Hf, and corners with 4 Sc and 2 Hf. Through its 6 S, Sc shares edges with 4 Li, 3 Sc and 3 Hf, and corners with 4 Li. Through its 6 S, Hf shares edges with 4 Li and 6 Sc, and corners with 4 Li.", "The formation energy is relative to bcc Li, hcp Sc (ferromagnetic in r²SCAN, unlike the real metal; the moments lower that metal by about 40 meV per Sc atom), hcp Hf and orthorhombic S₈.", "No moments survive from a start with parallel spins.", "The band gap is indirect, from Γ to the zone-boundary point k = (0.5, 0.5, −0.5). The least direct gap lies at a point near k = (0.01, 0.81, 0). Here k is in the reciprocal axes of the conventional cell."]}, "run_times": {"relaxation_and_ground_state": ["The learned potential PET-MAD, first guess at the structure, which DFT may not use (11 atoms): 14 s on 4 vCPUs (Intel Xeon).", "r²SCAN single point, 3 runs (11 atoms): from 5 s (3×3×3 k-mesh) to 12 s (192 k-points) on 4 vCPUs, summing to 29 s.", "r²SCAN relaxation (11 atoms, 36 k-points, 5 steps): 18 s on 4 vCPUs (Intel Xeon).", "r²SCAN single point with band energies, 3 runs (11 atoms, 36 k-points): from 7 s (bands at 32 k-points) to 12 s (bands at 84 k-points) on 4 vCPUs, summing to 29 s.", "r²SCAN+SOC single point with band energies (11 atoms, 3×3×3 k-mesh, bands at 11 k-points): 10 s on 16 vCPUs (Intel Xeon).", "Together these used 8.7 vCPU-minutes."]}}